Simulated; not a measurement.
{"material": "amorphous SiO₂/largely crystalline HfO₂ with an oxide layer of 75% B and 25% Ba", "family": "dipole layers between amorphous silica and largely crystalline hafnia", "design": {"dopant": "B", "codopant": "Ba", "share": 25}, "added_cations_1e14_per_cm2": {"B": 5.44, "Ba": 1.81}, "method": "Learned potentials made this structure. NEP89 quenched the two films, and PET-MAD relaxed them, and then, with every mass set to 25 u, melted the middle of the stack at 5000 K, held it at 3200 K for 4.5 ps, cooled it to 1400 K in 9 ps and then to 100 K, and relaxed it. r²SCAN at 500 eV (PAW, Γ point, dipole correction) then relaxed it for up to 12 steps, towards 0.12 eV/Å. Atoms tagged 0 stayed where the potentials put them, and those tagged 2 moved as one body. The undoped stacks' and crystalline oxides' values were calculated beforehand in the DFT code, with the same PAW files. A threshold shift is the vacuum step of a blank, which is the same stack with a layer of HfO₂, less this stack's.", "check_against_measurements": "This method missed its check: for six elements, differences between mean shifts were 0.32 V off, where 0.25 was allowed and predicting no change gives 0.44. That supports a large change's direction, and not its size. The other quantities are unchecked. No measured shift was compared for B. No measured shift was compared for Ba.", "limits": "There is no silicon channel, gate metal or fixed charge, and the layer was put at the interface by hand. The potentials have no explicit long-range electrostatics. PET-MAD's energies favour large dipoles more than r²SCAN's do, so it probably exaggerates differences between layers. The slab's free faces can set its gap. The melt's height is fixed by an assumed volume for each oxide, which the added thickness mostly repeats.", "note": "This is one small glass. Its step scatters from glass to glass by 0.6 to 1.2 V, depending on the layer, so only the mean of many is a prediction. A state's shares are as the DFT code divides it among the atoms, and another division would give other shares.", "zero_of_the_shifts": "The blank only adds HfO₂ to HfO₂, which should shift nothing, yet its vacuum step lies 0.26 ± 0.05 V from that of the stack with no layer, for an unknown cause. So the zero of these shifts is unsure by about that much, and those from the blank were mostly more negative than the measured ones.", "threshold_shift_of_all_cells_V": {"mean": -0.662, "standard_error": 0.083, "cells": 128, "mean_from_the_stack_with_no_layer": -0.397}, "r2SCAN": {"vacuum_step_hafnia_less_silica_eV": 0.906, "slab_gap_eV": 2.485, "highest_filled_state_shares": {"Si": 0.0, "O": 0.95, "Hf": 0.05, "B": 0.0, "Ba": 0.0}, "lowest_empty_state_shares": {"Si": 0.49, "O": 0.5, "Hf": 0.0, "B": 0.0, "Ba": 0.0}, "threshold_shift_V": -2.279, "largest_force_left_eV_per_angstrom": 0.453, "dopants": {"B": {"effective_coordination_number": 2.95, "oxygen_bond_angstrom": 1.376, "share_of_its_oxygens_on_Si": 0.5, "share_of_its_oxygens_on_Hf": 0.31}, "Ba": {"effective_coordination_number": 4.36, "oxygen_bond_angstrom": 2.624, "share_of_its_oxygens_on_Si": 0.5, "share_of_its_oxygens_on_Hf": 0.5}}, "Si_O_Si_bridges": 40, "oxygens_on_one_Si": 15, "O_O_bonds": 0}, "structure_from_the_learned_potentials": {"cell_angstrom": [10.5, 10.5, 29.0], "elements": "Si Si Si O Si O Si O O O O Si Si Si Si O O Si O Si Si O O Si O Si O O Si O O Si O Si O Si Si O Si Si Si O O O O O O O O Si O O O O Si O O O O O O O O O O O O O O O O O O Hf Hf O O O O O O O O O Hf O O O O O O O O Hf O O O Hf O Hf O O Hf O Hf Hf Hf O O O Hf O O Hf Hf O O Hf O O Hf Hf O O O Hf Hf O O Hf Hf O Hf O O O O Hf Hf O O Hf O O B O B O O B O Ba O O B O O O B O Ba B O", "tags": "1011110001110111010111011010011010000100011100000101010010010000010101112111121121112221222121112212112211222222221122221121211112112121121212211111111111111111111", "positions_angstrom": [[9.489, 8.873, 14.653], [4.583, 10.281, 6.304], [5.813, 6.948, 11.347], [1.095, 0.421, 11.777], [8.848, 0.704, 16.299], [8.302, 4.104, 10.263], [7.96, 3.932, 8.689], [3.571, 0.845, 5.546], [2.392, 4.998, 7.808], [3.003, 10.324, 14.945], [5.679, 7.056, 9.763], [8.499, 3.617, 13.27], [2.43, 1.911, 6.062], [2.504, 1.297, 11.484], [3.965, 3.616, 10.233], [10.432, 8.79, 13.241], [4.439, 0.126, 7.906], [3.312, 1.386, 14.635], [9.932, 1.533, 7.562], [8.389, 5.423, 11.219], [8.431, 1.3, 11.483], [6.232, 8.338, 12.149], [4.771, 2.489, 9.084], [10.41, 9.771, 11.903], [4.707, 6.761, 12.604], [3.667, 1.329, 8.708], [3.571, 5.165, 9.909], [2.744, 3.464, 5.634], [8.448, 7.494, 6.86], [7.348, 1.284, 16.328], [3.263, 1.402, 12.94], [3.612, 7.319, 6.591], [8.059, 8.066, 14.532], [7.721, 10.218, 6.122], [0.664, 5.128, 5.942], [2.115, 6.365, 8.639], [6.062, 6.389, 8.329], [2.619, 2.865, 10.9], [2.249, 4.91, 6.183], [8.604, 1.15, 8.416], [9.87, 1.815, 5.958], [2.155, 2.313, 15.292], [10.444, 8.887, 10.503], [9.01, 6.698, 10.49], [9.361, 3.34, 5.621], [0.924, 1.578, 5.493], [7.606, 2.42, 8.231], [9.434, 7.773, 8.138], [8.337, 8.736, 5.82], [10.039, 7.588, 9.64], [4.711, 6.505, 7.469], [6.887, 3.499, 12.931], [7.852, 10.403, 7.735], [9.154, 2.364, 12.487], [9.651, 4.77, 6.364], [9.295, 4.494, 7.937], [0.892, 6.637, 9.578], [6.132, 10.405, 5.777], [3.072, 6.178, 5.534], [9.158, 4.96, 12.563], [4.128, 8.732, 6.004], [7.008, 7.414, 7.554], [8.808, 6.131, 6.03], [6.715, 4.896, 8.319], [2.352, 7.602, 7.6], [10.42, 8.257, 15.807], [8.712, 0.802, 5.379], [8.903, 10.373, 12.056], [2.51, 1.845, 7.69], [9.006, 1.15, 9.964], [6.893, 5.801, 11.628], [3.126, 0.601, 10.11], [8.628, 1.694, 23.548], [3.0, 7.094, 19.404], [8.455, 10.315, 19.523], [9.947, 5.024, 16.311], [4.412, 1.744, 19.934], [8.598, 3.444, 21.593], [1.586, 6.932, 17.818], [7.271, 8.631, 19.784], [0.943, 8.68, 23.621], [4.478, 8.687, 19.933], [7.399, 5.033, 19.867], [2.047, 5.256, 19.703], [4.752, 5.182, 22.078], [8.631, 8.686, 23.557], [8.595, 10.433, 21.601], [10.24, 3.316, 18.293], [5.872, 3.435, 21.781], [3.382, 1.686, 23.56], [8.6, 6.944, 21.592], [2.087, 1.667, 18.869], [0.628, 6.938, 21.792], [3.243, 3.547, 19.266], [9.951, 1.842, 16.244], [9.818, 5.219, 19.973], [3.383, 8.677, 23.548], [7.342, 6.935, 23.174], [2.04, 3.966, 17.552], [10.008, 5.19, 22.079], [4.702, 3.419, 17.708], [4.415, 10.432, 17.785], [7.336, 3.44, 23.174], [3.348, 6.915, 21.6], [8.258, 6.882, 19.52], [3.245, 0.074, 19.412], [10.008, 8.685, 22.091], [3.342, 10.439, 21.603], [3.343, 3.426, 21.594], [3.381, 5.173, 23.554], [10.008, 1.687, 22.086], [0.941, 1.688, 23.616], [0.938, 5.188, 23.612], [7.339, 10.437, 23.182], [5.838, 8.76, 18.281], [8.562, 3.832, 14.82], [0.62, 3.437, 21.795], [2.092, 10.433, 23.191], [6.192, 8.683, 23.605], [0.621, 10.435, 21.808], [8.704, 3.378, 19.527], [6.147, 4.809, 18.377], [6.187, 5.186, 23.603], [9.291, 10.21, 17.606], [8.628, 5.194, 23.545], [0.469, 5.239, 18.264], [5.747, 1.558, 17.451], [6.704, 8.824, 16.42], [9.422, 1.556, 20.022], [2.091, 6.929, 23.185], [0.353, 8.609, 17.927], [1.957, 8.893, 19.341], [4.751, 1.687, 22.084], [9.837, 8.794, 19.843], [6.189, 1.692, 23.607], [1.623, 10.188, 16.929], [6.588, 6.798, 18.272], [4.759, 8.681, 22.081], [1.177, 2.181, 17.082], [5.867, 10.436, 21.797], [9.601, 6.962, 18.078], [2.092, 3.433, 23.183], [5.874, 6.932, 21.783], [4.586, 5.15, 19.759], [6.264, 2.88, 11.851], [2.774, 8.288, 15.908], [2.479, 9.647, 15.994], [6.7, 0.192, 18.651], [7.517, 4.736, 16.714], [6.862, 8.322, 15.199], [3.593, 6.1, 15.784], [1.195, 6.252, 14.816], [4.147, 7.458, 17.696], [4.73, 1.83, 15.307], [3.533, 7.256, 16.451], [5.136, 3.499, 11.412], [5.683, 7.935, 14.513], [9.064, 10.389, 14.914], [5.501, 7.788, 13.2], [6.846, 1.723, 11.366], [5.188, 4.382, 14.888], [8.695, 4.564, 16.029], [7.016, 2.85, 18.601]]}, "structure_after_r2SCAN": {"cell_angstrom": [10.5, 10.5, 29.0], "elements": "Si Si Si O Si O Si O O O O Si Si Si Si O O Si O Si Si O O Si O Si O O Si O O Si O Si O Si Si O Si Si Si O O O O O O O O Si O O O O Si O O O O O O O O O O O O O O O O O O Hf Hf O O O O O O O O O Hf O O O O O O O O Hf O O O Hf O Hf O O Hf O Hf Hf Hf O O O Hf O O Hf Hf O O Hf O O Hf Hf O O O Hf Hf O O Hf Hf O Hf O O O O Hf Hf O O Hf O O B O B O O B O Ba O O B O O O B O Ba B O", "tags": "1011110001110111010111011010011010000100011100000101010010010000010101112111121121112221222121112212112211222222221122221121211112112121121212211111111111111111111", "positions_angstrom": [[9.533, 8.738, 14.393], [4.583, 10.281, 6.304], [5.761, 6.918, 11.312], [1.087, 0.459, 11.703], [8.99, 0.631, 15.946], [8.324, 4.12, 10.248], [7.96, 3.932, 8.689], [3.571, 0.845, 5.546], [2.392, 4.998, 7.808], [3.074, 10.173, 14.573], [5.641, 7.077, 9.733], [8.487, 3.602, 13.258], [2.43, 1.911, 6.062], [2.514, 1.268, 11.388], [3.953, 3.622, 10.21], [10.475, 8.694, 12.976], [4.439, 0.126, 7.906], [3.495, 1.213, 14.382], [9.932, 1.533, 7.562], [8.411, 5.435, 11.212], [8.422, 1.297, 11.459], [6.065, 8.286, 12.18], [4.771, 2.489, 9.084], [10.42, 9.791, 11.764], [4.643, 6.582, 12.519], [3.667, 1.329, 8.708], [3.531, 5.176, 9.897], [2.744, 3.464, 5.634], [8.448, 7.494, 6.86], [7.536, 1.287, 16.099], [3.449, 1.319, 12.703], [3.612, 7.319, 6.591], [8.181, 7.813, 14.232], [7.721, 10.218, 6.122], [0.664, 5.128, 5.942], [2.115, 6.365, 8.639], [6.062, 6.389, 8.329], [2.6, 2.841, 10.805], [2.249, 4.91, 6.183], [8.604, 1.15, 8.416], [9.87, 1.815, 5.958], [2.405, 2.235, 14.987], [10.482, 8.97, 10.329], [9.064, 6.721, 10.517], [9.361, 3.34, 5.621], [0.924, 1.578, 5.493], [7.606, 2.42, 8.231], [9.434, 7.773, 8.138], [8.337, 8.736, 5.82], [10.056, 7.601, 9.622], [4.711, 6.505, 7.469], [6.894, 3.521, 12.843], [7.852, 10.403, 7.735], [9.135, 2.33, 12.493], [9.651, 4.77, 6.364], [9.295, 4.494, 7.937], [0.908, 6.65, 9.587], [6.132, 10.405, 5.777], [3.072, 6.178, 5.534], [9.174, 4.933, 12.541], [4.128, 8.732, 6.004], [7.008, 7.414, 7.554], [8.808, 6.131, 6.03], [6.715, 4.896, 8.319], [2.352, 7.602, 7.6], [10.543, 8.182, 15.488], [8.712, 0.802, 5.379], [8.892, 10.335, 11.927], [2.51, 1.845, 7.69], [9.034, 1.21, 9.946], [6.911, 5.831, 11.548], [3.102, 0.548, 10.033], [8.745, 1.561, 23.116], [3.137, 6.93, 19.028], [8.577, 10.193, 19.122], [10.329, 4.835, 15.848], [4.557, 1.596, 19.454], [8.714, 3.312, 21.162], [1.744, 6.803, 17.447], [7.422, 8.442, 19.334], [1.06, 8.547, 23.189], [4.608, 8.532, 19.518], [7.472, 4.937, 19.626], [2.163, 5.099, 19.322], [4.869, 5.049, 21.646], [8.748, 8.553, 23.125], [8.712, 10.3, 21.17], [10.442, 3.133, 17.891], [5.989, 3.303, 21.349], [3.499, 1.554, 23.128], [8.717, 6.811, 21.16], [2.208, 1.526, 18.508], [0.744, 6.806, 21.36], [3.356, 3.38, 18.876], [10.152, 1.694, 15.693], [9.929, 5.08, 19.527], [3.5, 8.544, 23.116], [7.458, 6.802, 22.742], [2.227, 3.799, 17.184], [10.125, 5.057, 21.647], [4.849, 3.337, 17.305], [4.534, 10.246, 17.378], [7.453, 3.307, 22.742], [3.465, 6.783, 21.168], [8.402, 6.698, 19.08], [3.356, -0.092, 18.997], [10.125, 8.552, 21.659], [3.459, 10.306, 21.171], [3.46, 3.294, 21.162], [3.498, 5.04, 23.122], [10.125, 1.555, 21.654], [1.058, 1.555, 23.184], [1.055, 5.055, 23.18], [7.456, 10.304, 22.75], [5.966, 8.594, 17.903], [8.419, 3.846, 14.805], [0.737, 3.305, 21.363], [2.209, 10.301, 22.759], [6.309, 8.55, 23.174], [0.738, 10.302, 21.376], [8.804, 3.281, 19.059], [6.255, 4.674, 18.146], [6.304, 5.054, 23.171], [9.478, 10.164, 17.237], [8.745, 5.061, 23.113], [0.65, 5.094, 17.871], [5.859, 1.419, 17.181], [6.943, 8.763, 16.093], [9.504, 1.449, 19.578], [2.208, 6.797, 22.753], [0.488, 8.476, 17.597], [2.091, 8.741, 18.976], [4.868, 1.554, 21.652], [9.965, 8.672, 19.43], [6.306, 1.56, 23.175], [1.78, 10.092, 16.61], [6.73, 6.602, 17.788], [4.876, 8.548, 21.649], [1.295, 2.039, 16.736], [5.984, 10.304, 21.365], [9.776, 6.824, 17.655], [2.209, 3.301, 22.751], [5.99, 6.799, 21.351], [4.674, 5.052, 19.383], [6.266, 2.882, 11.793], [2.851, 8.166, 15.554], [2.588, 9.519, 15.662], [6.802, 0.01, 18.301], [8.24, 4.498, 17.05], [7.029, 8.063, 14.976], [3.5, 5.951, 15.433], [1.274, 6.257, 14.305], [4.272, 7.284, 17.29], [4.924, 1.564, 15.05], [3.539, 7.102, 16.121], [5.123, 3.511, 11.378], [5.826, 7.447, 14.485], [9.011, 10.222, 14.6], [5.445, 7.552, 13.21], [6.838, 1.722, 11.308], [4.932, 4.153, 14.692], [9.04, 4.414, 15.946], [7.016, 2.68, 18.414]]}, "run_times": ["melt and quench of 2 cells with the learned potential PET-MAD, 64 runs (163 atoms): 2,264 to 5,945 s each on 4 vCPUs (AMD EPYC, Intel Xeon).", "r²SCAN relaxation, 128 runs (163 atoms): 100 to 1,123 s each on 16 vCPUs (AMD EPYC, Intel Xeon).", "HSE06 single point, 4 runs (163 atoms): 363 to 443 s each on 16 vCPUs (AMD EPYC)."]}